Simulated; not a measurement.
{"formula": "Pd2Ag6Au3", "space_group": "P-1", "property": "electric field gradients and quadrupole couplings", "method": {"name": "r²SCAN", "program": "our DFT code", "known_error": "These runs use's own PAW data, which differ from the ground state's."}, "notes": ["The gradients are for atoms at rest. Vzz is the tensor's principal value of largest size. A coupling is the size of eQVzz/h, for the isotope's tabulated quadrupole moment Q (Stone, IAEA, INDC(NDS)-0833, 2021). A site's number counts its element's sites in the structure's order.", "Spin–orbit coupling is left out, which can move the gradients at and beside Au. In our tests it moved some heavy elements' by next to nothing, and Bi's in Bi₂Se₃ by over half."], "caution": "Some of these results are doubtful; see the notes after them.", "structure": {"cell": {"a": 4.967, "b": 6.449, "c": 6.425, "alpha": 107.24, "beta": 97.29, "gamma": 104.97}, "sites": [["Pd", "2i", 0.4572, 0.8198, 0.0902], ["Ag", "2i", 0.0888, 0.3602, 0.8185], ["Ag", "2i", 0.1838, 0.7289, 0.6409], ["Ag", "2i", 0.2757, 0.0908, 0.4542], ["Au", "1a", 0, 0, 0], ["Au", "2i", 0.3661, 0.46, 0.2705]], "relaxed_in": "r²SCAN", "starting_structure": "a calculated one from the Alexandria database"}, "values": {"sites": {"Pd": {"Vzz_1e21_V_per_m2": 1.31, "asymmetry": 0.52, "isotope": "105Pd", "quadrupole_coupling_size_MHz": 20.9, "highest_NQR_line_MHz": 5.98}, "Ag1": {"Vzz_1e21_V_per_m2": -2.12, "asymmetry": 0.85}, "Ag2": {"Vzz_1e21_V_per_m2": -1.88, "asymmetry": 0.67}, "Ag3": {"Vzz_1e21_V_per_m2": -2.63, "asymmetry": 0.4}, "Au1": {"Vzz_1e21_V_per_m2": -6.16, "asymmetry": 0.5, "Vzz_axis": "at 27° to its shortest bond (to Pd)", "isotope": "197Au", "quadrupole_coupling_size_MHz": 81.5, "highest_NQR_line_MHz": 42.4}, "Au2": {"Vzz_1e21_V_per_m2": 2.69, "asymmetry": 0.84, "Vzz_axis": "at 89° to its shortest bond (to Pd)", "isotope": "197Au", "quadrupole_coupling_size_MHz": 35.6, "highest_NQR_line_MHz": 19.8}}}, "ground_state": {"method": "r²SCAN", "program": "our DFT code", "energy_above_hull_meV_per_atom": 9, "magnetic_order": "none"}, "notes_on_the_results": {"notes": ["At Au2, a coarser mesh of k-points changes the gradient by 9%.", "By Löwdin's projections in our DFT code, Au1's d orbitals hold 9.78 electrons, and dxy + dx²−y² − (dxz + dyz)/2 − dz² is +0.01, with z along the axis of Vzz; Au2's d orbitals hold 9.79 electrons, and dxy + dx²−y² − (dxz + dyz)/2 − dz² is 0.00, with z along the axis of Vzz. These counts move charge from anions to cations, so they compare only between sites with like neighbours, and to about 0.03 electron. A positive imbalance makes Vzz more positive, but uneven p orbitals, which aren't counted, often outweigh it.", "The gradient at Pd is what is left of large parts that cancel. In our repeats of gradients over 0.3 × 10²¹ V/m² that passed our other checks, our DFT code's and VASP's sizes differed by over a quarter at 3 of 36 sites of Pd.", "The gradient at Au1 and Au2 is less sure than the known error says. Those of linear gold(I) were 11 to 38% too small, and those of square-planar gold(III) up to 1.9 mm/s off, most of all where the measured one is near zero.", "At Pd, Ag1, Ag2 and Ag3, a coarser mesh of k-points may change the gradient by up to a quarter, or by 0.04 × 10²¹ V/m² where it is small.", "Where the asymmetry is near 1, Vzz's sign and axis say little."]}, "run_times": {"this_property": ["Our DFT code, r²SCAN single point with electric field gradients (11 atoms, 1,053 k-points): 1.8 min on 16 vCPUs (Intel Xeon).", "Our DFT code, r²SCAN single point with electric field gradients on a coarser k-mesh as a check (11 atoms, 490 k-points): 22 s on 16 vCPUs (Intel Xeon).", "Our DFT code, r²SCAN single point (11 atoms, 490 k-points): 23 s on 16 vCPUs (AMD EPYC).", "Together these used 41 vCPU-minutes."]}}